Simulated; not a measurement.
{"formula": "NbMnPt2", "space_group": "P4/mmm", "property": "orbital make-up of the electronic states", "method": {"name": "r²SCAN, with Löwdin's projections of the states", "program": "our DFT code", "known_error": "In our tests on 61 crystals, our DFT code and VASP agreed within 0.05 eV on a centre and 1 point on a share nine times in ten, but another choice of orbitals often changes a share by 10 to 60% of itself, and typically moves a centre by 0.1 eV, or by 0.3 for an early metal's d and 0.7 for a metal's p."}, "notes": ["Our DFT code projects the states on free atoms' orbitals, made orthogonal by Löwdin's method, and our own script averages over energy, so counts and shares are approximate.", "A shell's centre is the mean energy of the middle 80% of its filled states, over all its element's atoms, and its marks are the means around their 10% and 90% points. Its count includes its share of the bonds, so a formally empty shell has one too.", "Energies are from the Fermi level, and states are counted down to −12 eV, or −17 for Nb 4d. A shell may have gaps between its marks, so its centre is a mean and needn't be a level. Weight in a distant band can pull a mark far out, and the centre too.", "Densities of states are of both spins, and are converged to about 5%, except beside narrow peaks and in dips. Those at the Fermi level are averaged over about 0.1 eV, so beside a steep edge they take in its tail.", "The rest of the states lies in shells that aren't named, such as most elements' outer s, or in no orbital, as between the atoms. Most metals' empty p shells aren't projected on, so their neighbours' counts and shares take in part of that weight.", "These states are calculated without spin–orbit coupling, which would split Pt 5d.", "The remaining notes are on the crystal's structure and ground state.", "r²SCAN can give a metal moments that are too large, or that the real one lacks, and can choose the wrong order."], "values": {"filled_shells": {"Nb 4d": {"electrons_per_atom": 4.2, "centre_eV": -3.32, "lower_mark_eV": -6.4, "upper_mark_eV": -0.7}, "Mn 3d": {"electrons_per_atom": 5.7, "centre_eV": -2.8, "lower_mark_eV": -5.2, "upper_mark_eV": -1.1}, "Pt 5d": {"electrons_per_atom": 8.9, "centre_eV": -4.38, "lower_mark_eV": -6.3, "upper_mark_eV": -2.0}}, "states_at_the_fermi_level_per_eV_per_atom": 0.27, "mean_states_per_eV_per_atom_in_ranges_from_the_fermi_level": {"−1.5 to 0 eV": 0.59, "−0.3 to 0 eV": 0.24, "0 to 0.3 eV": 0.46, "0 to 1.5 eV": 0.95}, "shares_at_the_fermi_level_percent": {"Nb 4d": 40, "Pt 5d": 26, "Mn 3d": 22, "the rest": 12}, "states_at_the_fermi_level_per_eV_per_atom_of_its_element": {"Nb 4d": 0.44, "Mn 3d": 0.23, "Pt 5d": 0.14}}, "structure": {"cell": {"a": 3.917, "c": 3.969}, "sites": [["Nb", "1a", 0, 0, 0], ["Mn", "1c", 0.5, 0.5, 0], ["Pt", "2e", 0, 0.5, 0.5]], "relaxed_in": "r²SCAN", "starting_structure": "a calculated one from the Alexandria database"}, "ground_state": {"method": "r²SCAN", "program": "our DFT code", "energy_above_hull_meV_per_atom": 115, "magnetic_order": "ferrimagnetic"}, "notes_on_the_results": {"notes": ["Within 1.5 eV of the Fermi level the density of states, per eV and atom and averaged over about 0.1 eV, is highest (1.29) at +0.65 eV. Within 1.5 eV of the Fermi level it is lowest (0.23) at −0.10 eV."]}, "run_times": {"this_property": ["Our DFT code, r²SCAN single point with density of states (4 atoms, 9×9×9 k-mesh, 17×17×17 k-mesh for the density of states, spin-polarised): 48 s on 4 vCPUs (Intel Xeon)."]}}